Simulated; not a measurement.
{"formula": "ZnInGaO4", "space_group": "R3m", "property": "point defect", "of": {"defect": "Ta on Zn's site"}, "method": {"name": "r²SCAN supercell at one k-point, searched from several starting structures in PBEsol, relaxed in VASP, given its energies by single points in our DFT code, corrected for its size, and set against HSE06's band edges, with VASP's changes of energy in a larger supercell of 175 atoms", "program": "VASP 6.6.1 for the supercells' structures, with our DFT code for their energies, our DFT code for the band edges and the permittivity, and pydefect 0.10.1 for the correction", "known_error": "Twenty-nine levels of Ti to Cu, nearly all in tetrahedral semiconductors, were 0.2 eV from measured ones on average, but both in gaps of over 3.5 eV were 0.8 too high; formation energies were 0.5 eV off for Schottky and Frenkel pairs, nearly all in halides, and a like calculation of neutral oxygen vacancies was 0.8 eV off; those tests had no larger supercell and no 4d or 5d guest. All those tests but the oxygen vacancies' had VASP's energies for the supercells, and not our DFT code's. The cells weren't relaxed again in our DFT code, which would usually change the energies only slightly."}, "notes": ["Charges from +3 to +1 were calculated, in a supercell of 63 atoms whose images lie 9.9 Å apart. There, at one mean-value k-point, away from Γ, VASP relaxed eleven defect structures with PBEsol, and then, with r²SCAN, the best at each charge that the defect held. A relaxation stops, often at its first step in the second functional, once it is predicted to gain under 4 meV more in the first or 8 meV in the second, and that gain is counted. One that runs out of steps may have up to 50 meV left. The size correction (after Kumagai and Oba) uses a static permittivity of 9.4 to 13.0 by axis.", "Where Ta has a partly filled d or f shell, its levels are less sure, since r²SCAN misplaces such a shell.", "Spin–orbit coupling is left out, though it is strong in the 5d shell of Ta, so any level or spin that involves that shell is less sure.", "The remaining notes are on the crystal's structure and ground state.", "The gap of an oxide of Zn, Cd, In or tetravalent Sn in r²SCAN is often half the real one."], "caution": "Some of these results are doubtful; see the notes after them.", "values": {"host_band_gap_eV": 3.01, "stable_charges": [3, 2], "further_charges_may_be_stable": true, "transition_levels": [{"charges": "+3/+2", "above_valence_band_eV": null, "below_conduction_band_eV": null}], "formation_energy_with_fermi_level_at_valence_band_top_eV": {"+3": -6.95, "+2": null}, "formation_energy_with_fermi_level_in_mid_gap_eV": -2.44, "growth_for_these_energies": {"favours_the_defect": "most", "chemical_potentials_from_elements_at_0_K_eV": {"Ta": -3.5, "Zn": -0.21}, "in_equilibrium_with": ["the phases into which the crystal would decompose, in its place", "solid In₂O₃ from the Materials Project", "solid ZnO from the Materials Project", "solid InO from Alexandria", "solid InTaO₄ from the Materials Project"]}}, "structure": {"cell": {"a": 3.311, "c": 25.764}, "sites": [["Zn", "3a", 0, 0, 0], ["In", "3a", 0, 0, 0.2157], ["Ga", "3a", 0, 0, 0.4316], ["O", "3a", 0, 0, 0.0977], ["O", "3a", 0, 0, 0.3553], ["O", "3a", 0, 0, 0.5074], ["O", "3a", 0, 0, 0.9235]], "relaxed_in": "r²SCAN", "starting_structure": "a calculated one from the Materials Project"}, "ground_state": {"method": "r²SCAN", "program": "our DFT code", "energy_above_hull_meV_per_atom": 22, "magnetic_order": "none"}, "notes_on_the_results": {"notes": ["Aligned by the mean electrostatic potential, HSE06's valence-band top lies 0.96 eV below r²SCAN's, and its conduction-band bottom 0.29 eV above r²SCAN's, whose gap is 1.76 eV with the supercell's settings. Unless it is said below, a deep level stays put while those edges move, so its depth changes by that edge's shift.", "The formation energies and levels are from single points in our DFT code with r²SCAN, at the same k-point, on the structures that VASP relaxed: the perfect cell's and the defect's at a charge of +3. The elements' energies are our DFT code's too, as the chemical potentials are. The structures, the spins, the orbitals that decide which states count, the band masses and the changes in the larger supercell are VASP's. So are r²SCAN's own gap and band edges above.", "With r²SCAN, VASP also relaxed the states that are stable or nearly so in a larger supercell, of 175 atoms whose images lie 12.8 Å apart, and corrected them likewise. That changed their energies by −0.18 eV at +3. The results include those changes, while the structures and any other state's energy are the first cell's. Counting from the valence-band top, the first cell alone gave (+3/+2) not settled; (+2/+1) not settled; (+1/0) not settled. A still larger cell might move the formation energy by up to as much again, either way.", "The level (+3/+2) isn't settled: at a charge of +2, no state was found that holds its electron, but with a calculated band mass of 0.23 free-electron masses that would be bound too tightly for a hydrogen-like model. It isn't known whether the defect can turn negative.", "At a charge of +3, it has 4 O at 1.88 Å, where Zn had 4 O at 1.99 Å.", "These energies put the crystal 22 meV per atom above its competing phases of other formulas, which is within the functional's error, so it is taken as level with them, which narrows the chemical potentials' range or fixes them.", "These further numbers aren't settled. With a calculated band mass of 0.23 free-electron masses, a hydrogen-like model would bind the electron at a charge of +2 by roughly 0.26 eV, though it doesn't hold for so tight an orbit.", "Whether a charge more negative than +2 is stable isn't known, since that turns on an energy that this method can't give.", "These numbers aren't settled, and are only for information. With the Fermi level at the valence-band top, the formation energy came out at −4.19 eV or less at a charge of +2, −1.29 eV or less at +1 and 1.69 eV or less at 0. A bound isn't a run's energy, but that of the next charge with a weakly bound carrier added.", "O₂ is taken as no richer than at 1000 K and 1 bar, and all else is at 0 K. With the Fermi level less than 2.32 eV above the valence-band top its energy is below zero, so it would form until it had pushed the Fermi level back.", "The size correction reaches 2.1 eV in the first supercell, so the energy at a charge of +3 is less sure. Each charge's spin was chosen at a k-point that splits degenerate levels, and in PBEsol unless another came close there, so a higher one may be the true one. Only the nearest neighbours are listed, so longer bonds may be left out. HSE06 often makes so wide a gap too narrow, by a few tenths of an eV or, in the widest, by over 2 eV, so levels may lie further from one edge or both than is given, and one just inside the true gap may be missed. The edges' error also passes into the formation energies of charged states, and of those with a shallow or localised carrier.", "This defect has settled charges or levels only in r²SCAN, so no other functional confirms them."]}, "run_times": {"this_property": ["Our DFT code, r²SCAN single point, 3 runs: from 4 s (7 atoms, 121 k-points) to 55 s (63 atoms, 1 k-point, charged cell) on 4 vCPUs, summing to 73 s.", "Our DFT code, HSE06 single point with band energies (7 atoms, 121 k-points, bands at 3 k-points): 31 s on 16 vCPUs (AMD EPYC).", "Our DFT code, r²SCAN single point with band energies (7 atoms, 432 k-points, bands at 4 k-points): 5 s on 4 vCPUs (AMD EPYC).", "Our DFT code, r²SCAN DFPT Γ-point phonons, permittivity and Born charges with their ground state (7 atoms, 256 k-points, further k-points of its own for the field's response): 15 s on 16 vCPUs (AMD EPYC).", "pydefect, finite-size charge corrections, 13 runs: 2 to 3 s each on 4 vCPUs (AMD EPYC), summing to 31 s.", "Its runs, timed or not, include those on the perfect crystal, and any on an element, but not those behind its hull of competing phases."]}}